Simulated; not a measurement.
{"formula": "NaCd4P3", "space_group": "R-3m", "property": "barrier to an ion's migration", "of": {"ion": "Na", "charge": 1, "mechanism": "vacancy", "path": "the easiest"}, "method": {"name": "HSE06 in a supercell, on paths from nudged elastic bands in the learned potential PET-MAD", "program": "The DFT code, with UPET 0.3.1 and ASE 3.30 for the paths", "known_error": "In our tests on 21 barriers of charged defects in insulators, nearly all of them vacancies, HSE06 missed the measured one by 0.16 eV on average and was too low in 17, where r²SCAN missed by 0.13 eV."}, "notes": ["The barrier is the least energy, above the lowest form of one isolated vacancy, at which the hops that were found join into an endless path. The energy to make the vacancy, its binding to other defects, and zero-point motion are left out.", "The supercell has 128 atoms and repeats every 15.0 Å, with the crystal's lattice held. The vacancy is made by removing Na⁺, against a uniform background charge, so no polaron goes with it. The lattice is r²SCAN's, and HSE06's own could give another barrier. The potential has no notion of charge, so its own energies may be those of another charge.", "The potential's own figures and the size corrections come from structures that the learned potential PET-MAD relaxed and DFT didn't. The potential was trained on r²SCAN, and has no notion of charge.", "Each energy has its own size correction, for the strain between the defect and its periodic copies, which the potential finds in a cell of 256 atoms.", "HSE06 samples the supercell's whole zone with a mesh of 4 k-points.", "The search follows a limited number of forms and hops, and can miss a lower path.", "Fixed settings of the search for hops, unless a run says otherwise: BFGS relaxes the defect's forms to 0.015 eV/Å or for 150 steps, whichever comes first. Each hop is first relaxed halfway along, in up to 5 of the roomiest ways past the atoms in between. Only hops that may bear on a barrier, and a few more, get a band, by one of those ways. Another way gets one only if its middle lies below that band's top, so a lower way can be missed. A band starts with 5 to 9 images between its ends, and has springs of 1 eV/Å² and the improved tangent. FIRE moves it to 0.3 eV/Å or for 25 steps, and then, with its top image climbing and looser limits for the others, to 0.04 eV/Å or for 80 steps. A band that passes a resting place is split there. A top image that hasn't settled is then moved on its own, by BFGS. A hop is given up if its ends relax to other places, if over 0.12 eV/Å is left on its top image, or if an atom jumps over 2.2 Å between images. In a larger cell BFGS relaxes each form and saddle to 0.01 eV/Å or for 110 steps, with a saddle kept from moving along its unstable mode, or along its band if none is found. It counts as lost there if its fastest atom's distance to one of its 4 nearest neighbours changes by over 0.3 Å. Any band still running 120 minutes into the search is stopped, and so is any relaxation at 180 minutes.", "Fixed settings of the denser bands in PET-MAD: up to 12 hops that still have no saddle, and may decide the easiest path or the barrier that was asked for, get such bands from two starts, and keep the lower. Those have 7 to 35 images between their ends, whatever number the run has set, and springs of 5 eV/Å². FIRE moves them whole for up to 250 steps, and only then do their top images climb, by BFGS. They are given up 220 minutes into the search, and in this potential the search's other two limits on time are 180 minutes longer than usual.", "Fixed settings of DFT's correction of a hop: it takes up to 10 quasi-Newton steps, which start from the potential's force constants and move no atom over 0.2 Å. They end once the next is predicted to change the energy by under 0.02 eV, or 0.06 after the last that is allowed, and that change is added. A saddle whose first forces reach 0.15 eV/Å (rms) is also tested by a step off it, if any step is left. HSE06 takes its own such steps after the semilocal functional's, from that one's geometry and force constants wherever it has settled the cell."], "caution": "Some of these results are doubtful; see the notes after them.", "structure": {"cell": {"a": 4.346, "c": 33.447}, "sites": [["Na", "3a", 0, 0, 0], ["Cd", "6c", 0, 0, 0.2005], ["Cd", "6c", 0, 0, 0.4018], ["P", "3b", 0, 0, 0.5], ["P", "6c", 0, 0, 0.278]], "relaxed_in": "r²SCAN", "starting_structure": "a calculated one from the Open Quantum Materials Database"}, "values": {"barrier_eV": 0.71, "path_crosses_the_crystal": "in the ab plane", "hops_calculated_in_DFT": [{"between": "two Na sites", "length_Å": 4.35, "direction": "along a", "saddle_above_the_lowest_form_eV": 0.71}], "neighbours_of_the_moving_ion": {"at_the_limiting_saddle": "2 P at 2.63 to 2.67 Å and 2 Cd at 2.89 to 3.24 Å", "nearest_other_atom_there": "P at 3.32 Å", "nearest_P_there_had_they_not_moved": "2.19 to 2.37 Å", "nearest_P_when_it_is_on_its_lattice_site": "6 at 3.12 Å"}, "size_correction_in_the_barrier_eV": 0.05, "by_the_learned_potential_alone": {"barrier_eV": 0.62, "energies_along_the_limiting_hop_without_size_correction_eV": [0.0, 0.12, 0.19, 0.23, 0.42, 0.57, 0.47, 0.24, 0.18, 0.14, 0.01], "limiting_hop_bows_by_Å": 0.5}}, "ground_state": {"method": "r²SCAN", "program": "dft", "energy_above_hull_meV_per_atom": 0, "magnetic_order": "none"}, "notes_on_the_results": {"notes": ["In PET-MAD the perfect supercell is slightly unstable: relaxed from small random shifts, its atoms end up to 0.31 Å from their sites, and its energy falls by 1.2 meV per atom, or 0.16 eV in all. The hops are those of the distorted supercell, with one of each kind standing for the rest.", "The potential, which knows no charge, moves atoms of another element by over 0.7 Å, so DFT also started the charged vacancy without that move. The two starts ended differently. At its last step, settled or not, the one without the move lay about as low as the lowest form in HSE06.", "For comparison, r²SCAN by the DFT code puts the limiting saddle 0.71 eV above the same form of the vacancy, with the same correction for the cell's size, where HSE06 has 0.71.", "On the vacancy and the saddle as r²SCAN had relaxed them, HSE06 found forces of 0.02 and 0.02 eV/Å (rms), for which the change from relaxing, under 0.02 eV, was only estimated.", "Of 3 candidate hops, the potential has a finished band for 2. With no correction for the cell's size, it has the limiting hop's top at 0.57 eV. The lowest hop that this calculation left to the potential is one of 11.43 Å along ⟨−1 1 1⟩, with its top at 1.73 eV. Those with no finished band include one of 12.23 Å along ⟨2 −2 1⟩, whose roughly relaxed middle lies at 1.73 eV.", "HSE06's barrier was sought only for the easiest path. In the semilocal functional, the easiest path takes 0.71 eV, and joining hops into one network in all three directions takes 1.59 eV, by a calculation that rests partly on structures which only the potential PET-OMat relaxed. The search tries no hop longer than 12.5 Å, and the 1.59 eV hop is nearly that long, so it may have missed a lower path. As the potential PET-OMat relaxes it, the path of the 1.59 eV hop bows 2.9 Å, so there may be other ways between its ends, which weren't followed.", "In the supercell the potential has 0.57 eV for the saddle that limits its own easiest path, and on the same structures, with no atom moved, a second potential, PET-OMat, has 0.56 eV.", "The remaining notes are on the crystal's structure and ground state.", "In r²SCAN, a gap as narrow as this crystal's is often half the real one, or less."]}, "run_times": {"this_property": ["HSE06 single point (8 atoms, 50 k-points): 7 s on 16 vCPUs (Intel Xeon).", "HSE06 single point, 3 runs (127 atoms, 4 k-points, charged cell): 3.2 to 5.6 min each on 32 vCPUs, summing to 14 min.", "r²SCAN single point (8 atoms, 50 k-points): 8 s on 4 vCPUs (Intel Xeon).", "r²SCAN single point, 7 runs (127 atoms, 4 k-points, charged cell): 37 s to 1.9 min each on 16 vCPUs, summing to 9.5 min.", "The learned potential PET-MAD, relaxations and nudged elastic bands for a vacancy's hops, then single points of the smaller cell in PET-OMat (127 atoms, at least 2 paths, minima and saddles relaxed again with 255 atoms): 15 min on 16 vCPUs (AMD EPYC).", "The learned potential PET-MAD, finite-difference Hessian to precondition DFT's steps, 3 runs (127 atoms): 1.7 to 2.7 min each on 4 vCPUs (Intel Xeon), summing to 6.5 min.", "Together these used 14 vCPU-hours."]}}